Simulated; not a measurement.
{"formula": "C15H13N3O3", "space_group": "P-1", "property": "electric field gradients and quadrupole couplings", "method": {"name": "r²SCAN+rVV10", "program": "dft", "known_error": "In our tests on 74 crystals, 83 quadrupole couplings of various elements lay typically 10% from the measured ones, and within 25% four times in five, though small ones can be far off."}, "notes": ["The gradients are for atoms at rest. Vzz is the tensor's principal value of largest size. A coupling is the size of eQVzz/h, for the isotope's tabulated quadrupole moment Q (Stone, IAEA, INDC(NDS)-0833, 2021). A site's number counts its element's sites in the structure's order.", "Our tests had no ²H, and no ¹⁴N in a molecule. Where water or a CH₃, NH₃ or NH₄ group turns, a measured coupling is an average, and can be far smaller."], "caution": "Some of these results are doubtful; see the notes after them.", "structure": {"cell": {"a": 6.778, "b": 9.612, "c": 11.086, "alpha": 71.92, "beta": 79.43, "gamma": 74.06}, "sites": [["C", "2i", 0.0217, 0.2862, 0.4509], ["C", "2i", 0.0474, 0.6672, 0.4368], ["C", "2i", 0.1004, 0.3012, 0.6512], ["C", "2i", 0.1796, 0.9811, 0.172], ["C", "2i", 0.2243, 0.211, 0.4288], ["C", "2i", 0.229, 0.5911, 0.3811], ["C", "2i", 0.306, 0.2254, 0.6285], ["C", "2i", 0.3229, 0.7161, 0.9651], ["C", "2i", 0.3262, 0.5166, 0.1766], ["C", "2i", 0.325, 0.2169, 0.992], ["C", "2i", 0.3648, 0.1812, 0.5175], ["C", "2i", 0.4036, 0.8294, 0.876], ["C", "2i", 0.4072, 0.3309, 0.9043], ["C", "2i", 0.4163, 0.6354, 0.0763], ["C", "2i", 0.4208, 0.1359, 0.1024], ["H", "2i", 0.0436, 0.0746, 0.1631], ["H", "2i", 0.1517, 0.8899, 0.2552], ["H", "2i", 0.1886, 0.6884, 0.9466], ["H", "2i", 0.1874, 0.1945, 0.9731], ["H", "2i", 0.2154, 0.9413, 0.0865], ["H", "2i", 0.24, 0.4644, 0.1362], ["H", "2i", 0.2725, 0.1751, 0.3423], ["H", "2i", 0.3335, 0.8917, 0.7884], ["H", "2i", 0.329, 0.3954, 0.8202], ["H", "2i", 0.3816, 0.5427, 0.4103], ["H", "2i", 0.4144, 0.2008, 0.6972], ["H", "2i", 0.4466, 0.4305, 0.2284], ["H", "2i", 0.523, 0.1233, 0.4973], ["O", "2i", 0.0512, 0.7133, 0.7444], ["O", "2i", 0.3, 0.6211, 0.6169], ["O", "2i", 0.3519, 0.024, 0.1949], ["N", "2i", 0.0137, 0.3546, 0.7527], ["N", "2i", 0.1176, 0.6811, 0.6432], ["N", "2i", 0.1813, 0.5818, 0.2713]], "relaxed_in": "r²SCAN+rVV10", "starting_structure": "a measured one from the Crystallography Open Database"}, "values": {"sites": {"C1": {"Vzz_1e21_V_per_m2": -2.55, "asymmetry": 1.0}, "C2": {"Vzz_1e21_V_per_m2": 1.62, "asymmetry": 0.24}, "C3": {"Vzz_1e21_V_per_m2": -1.86, "asymmetry": 0.9}, "C4": {"Vzz_1e21_V_per_m2": 4.62, "asymmetry": 0.02}, "C5": {"Vzz_1e21_V_per_m2": 3.32, "asymmetry": 0.24}, "C6": {"Vzz_1e21_V_per_m2": -2.08, "asymmetry": 0.33}, "C7": {"Vzz_1e21_V_per_m2": 3.57, "asymmetry": 0.18}, "C8": {"Vzz_1e21_V_per_m2": 3.04, "asymmetry": 0.04}, "C9": {"Vzz_1e21_V_per_m2": 3.81, "asymmetry": 0.35}, "C10": {"Vzz_1e21_V_per_m2": 2.16, "asymmetry": 0.25}, "C11": {"Vzz_1e21_V_per_m2": 2.68, "asymmetry": 0.18}, "C12": {"Vzz_1e21_V_per_m2": 1.98, "asymmetry": 0.38}, "C13": {"Vzz_1e21_V_per_m2": 3.19, "asymmetry": 0.03}, "C14": {"Vzz_1e21_V_per_m2": 1.76, "asymmetry": 0.91}, "C15": {"Vzz_1e21_V_per_m2": -3.58, "asymmetry": 0.09}, "H1": {"Vzz_1e21_V_per_m2": 2.72, "asymmetry": 0.08, "isotope": "2H", "quadrupole_coupling_size_MHz": 0.188, "highest_NQR_line_MHz": 0.144}, "H2": {"Vzz_1e21_V_per_m2": 2.8, "asymmetry": 0.09, "isotope": "2H", "quadrupole_coupling_size_MHz": 0.194, "highest_NQR_line_MHz": 0.15}, "H3": {"Vzz_1e21_V_per_m2": 2.84, "asymmetry": 0.06, "isotope": "2H", "quadrupole_coupling_size_MHz": 0.196, "highest_NQR_line_MHz": 0.15}, "H4": {"Vzz_1e21_V_per_m2": 2.9, "asymmetry": 0.07, "isotope": "2H", "quadrupole_coupling_size_MHz": 0.201, "highest_NQR_line_MHz": 0.154}, "H5": {"Vzz_1e21_V_per_m2": 2.67, "asymmetry": 0.08, "isotope": "2H", "quadrupole_coupling_size_MHz": 0.184, "highest_NQR_line_MHz": 0.142}, "H6": {"Vzz_1e21_V_per_m2": 2.68, "asymmetry": 0.06, "isotope": "2H", "quadrupole_coupling_size_MHz": 0.185, "highest_NQR_line_MHz": 0.141}, "H7": {"Vzz_1e21_V_per_m2": 2.8, "asymmetry": 0.05, "isotope": "2H", "quadrupole_coupling_size_MHz": 0.193, "highest_NQR_line_MHz": 0.147}, "H8": {"Vzz_1e21_V_per_m2": 2.89, "asymmetry": 0.07, "isotope": "2H", "quadrupole_coupling_size_MHz": 0.2, "highest_NQR_line_MHz": 0.153}, "H9": {"Vzz_1e21_V_per_m2": 2.82, "asymmetry": 0.05, "isotope": "2H", "quadrupole_coupling_size_MHz": 0.195, "highest_NQR_line_MHz": 0.148}, "H10": {"Vzz_1e21_V_per_m2": 2.95, "asymmetry": 0.08, "isotope": "2H", "quadrupole_coupling_size_MHz": 0.204, "highest_NQR_line_MHz": 0.157}, "H11": {"Vzz_1e21_V_per_m2": 2.82, "asymmetry": 0.05, "isotope": "2H", "quadrupole_coupling_size_MHz": 0.195, "highest_NQR_line_MHz": 0.148}, "H12": {"Vzz_1e21_V_per_m2": 2.65, "asymmetry": 0.06, "isotope": "2H", "quadrupole_coupling_size_MHz": 0.183, "highest_NQR_line_MHz": 0.14}, "H13": {"Vzz_1e21_V_per_m2": 2.9, "asymmetry": 0.06, "isotope": "2H", "quadrupole_coupling_size_MHz": 0.201, "highest_NQR_line_MHz": 0.154}, "O1": {"Vzz_1e21_V_per_m2": -21.8, "asymmetry": 0.74, "isotope": "17O", "quadrupole_coupling_size_MHz": 13.5, "highest_NQR_line_MHz": 3.73}, "O2": {"Vzz_1e21_V_per_m2": -21.9, "asymmetry": 0.74, "isotope": "17O", "quadrupole_coupling_size_MHz": 13.6, "highest_NQR_line_MHz": 3.75}, "O3": {"Vzz_1e21_V_per_m2": 17.2, "asymmetry": 0.72, "isotope": "17O", "quadrupole_coupling_size_MHz": 10.7, "highest_NQR_line_MHz": 2.95}, "N1": {"Vzz_1e21_V_per_m2": -8.01, "asymmetry": 0.97, "Vzz_axis": "at 68° to its shortest bond (to N)", "isotope": "14N", "quadrupole_coupling_size_MHz": 3.96, "highest_NQR_line_MHz": 3.93}, "N2": {"Vzz_1e21_V_per_m2": -2.28, "asymmetry": 0.3, "Vzz_axis": "at 60° to its shortest bond (to O)", "isotope": "14N", "quadrupole_coupling_size_MHz": 1.13, "highest_NQR_line_MHz": 0.93}, "N3": {"Vzz_1e21_V_per_m2": -3.72, "asymmetry": 0.95, "Vzz_axis": "at 89° to its shortest bond (to N)", "isotope": "14N", "quadrupole_coupling_size_MHz": 1.84, "highest_NQR_line_MHz": 1.82}}}, "ground_state": {"method": "r²SCAN+rVV10", "program": "dft", "energy_above_hull_meV_per_atom": 333, "magnetic_order": "none"}, "notes_on_the_results": {"notes": ["By Löwdin's projections, N1's p orbital along the axis of Vzz holds 1.53 electrons, and the two across it 1.13 each on average; N2's p orbital along the axis of Vzz holds 1.13 electrons, and the two across it 1.06 each on average; N3's p orbital along the axis of Vzz holds 1.38 electrons, and the two across it 1.15 each on average. These counts move charge from anions to cations, so they compare only between sites with like neighbours, and to about 0.03 electron. In our tests such counts followed large changes of a gradient, but not always those of about 10%.", "Where the asymmetry is near 1, Vzz's sign and axis say little.", "The remaining notes are on the crystal's structure and ground state.", "In our tests on crystals of molecules, so narrow a gap in r²SCAN+rVV10 was typically 25 to 40% narrower than HSE06's, which may itself be too narrow."]}, "run_times": {"this_property": ["r²SCAN+rVV10 single point with electric field gradients (68 atoms, 72 k-points): 36 s on 16 vCPUs (Intel Xeon).", "r²SCAN+rVV10 single point (68 atoms, 72 k-points): 40 s on 16 vCPUs (AMD EPYC).", "Together these used 20 vCPU-minutes."]}}